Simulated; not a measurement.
{"series": "Knocking F off fluorinated monoclinic HfO₂(-111), with 18.3 F per nm², from atom 129", "what_changes": "the kick's angle from the normal, at one azimuth", "about": "These values are gathered from the members' own records, and the series may have further members that aren't given here. A pair of members is compared in the methods that have both. The methods disagree on it if two put it in opposite orders, each by more than any stated margin, and it's otherwise too close to tell if one is within that margin. Signs are counted likewise. A percentage is null where the mean size is within the margin. Agreement between methods doesn't show that they're right.", "quantities": [{"quantity": "the least kick that takes it off, in eV", "methods_and_checks": ["Molecular dynamics in r²SCAN in VASP, on few k-points, with each threshold found to within 3%. Where surfaces are compared, each has one site, chosen for its few bonds to the host, and beside a foreign atom if any is. It needn't be the easiest site. A group's atoms all get the same velocity, and the threshold for a recoil of just one of them could be quite different. A sample was searched again in other functionals. Three thresholds in r²SCAN were checked against electron-beam damage. A threshold's largest part is the energy to free an atom, which was checked by 24 elements' cohesive energies, without zero-point or spin–orbit terms. In r²SCAN those are a mean of 0.36 eV (6%) off, and the differences between elements 0.51 eV (25%), of which 94% have the right sign. The three thresholds meet the marks that were set beforehand, and those differences miss theirs, of 20%. Neither check has a surface of this sort, so it's unchecked."], "members": [{"member": "0°", "r²SCAN": 7.59}, {"member": "25°", "r²SCAN": 7.94}, {"member": "50°", "note": "After a weaker kick it comes back while moving fast sideways, and might then bounce off.", "r²SCAN": 10.7}]}, {"quantity": "the frozen removal energy, in eV", "methods_and_checks": ["In VASP, on few k-points. The energy to take the kicked atoms far away with every atom frozen, theirs and the slab's, as single points on the r²SCAN structure. The slab and the free atoms are each neutral, and each the lowest that a few starting spins led to. The other methods start from r²SCAN's electronic states, and only rVV10 has long-range dispersion. Nothing relaxes, so it's more than a desorption energy. It can't be measured."], "members": [{"member": "0°", "r²SCAN": 7.15, "r²SCAN+rVV10": 7.22, "PBEsol": 7.45, "RPBE": 6.79, "HSE06": 6.9}, {"member": "25°", "r²SCAN": 7.15, "r²SCAN+rVV10": 7.22, "PBEsol": 7.45, "RPBE": 6.79, "HSE06": 6.9}, {"member": "50°", "r²SCAN": 7.15, "r²SCAN+rVV10": 7.22, "PBEsol": 7.45, "RPBE": 6.79, "HSE06": 6.9}], "agreement": {"margin": 0.1, "all methods": {"on_each_member's_sign": {"agree": 3, "disagree": 0}, "on_each_pair's_order": {"agree": 0, "disagree": 0, "too_close_to_tell": 3}}, "r²SCAN+rVV10 against r²SCAN": {"on_each_member's_sign": {"agree": 3, "disagree": 0}, "on_each_pair's_order": {"agree": 0, "disagree": 0, "too_close_to_tell": 3}, "mean_difference": 0.07, "mean_absolute_difference_as_percent_of_the_mean_size": 1.0, "mean_absolute_difference_in_changes_between_members_as_percent_of_their_mean_size": null}, "PBEsol against r²SCAN": {"on_each_member's_sign": {"agree": 3, "disagree": 0}, "on_each_pair's_order": {"agree": 0, "disagree": 0, "too_close_to_tell": 3}, "mean_difference": 0.3, "mean_absolute_difference_as_percent_of_the_mean_size": 4.2, "mean_absolute_difference_in_changes_between_members_as_percent_of_their_mean_size": null}, "RPBE against r²SCAN": {"on_each_member's_sign": {"agree": 3, "disagree": 0}, "on_each_pair's_order": {"agree": 0, "disagree": 0, "too_close_to_tell": 3}, "mean_difference": -0.36, "mean_absolute_difference_as_percent_of_the_mean_size": 5.0, "mean_absolute_difference_in_changes_between_members_as_percent_of_their_mean_size": null}, "HSE06 against r²SCAN": {"on_each_member's_sign": {"agree": 3, "disagree": 0}, "on_each_pair's_order": {"agree": 0, "disagree": 0, "too_close_to_tell": 3}, "mean_difference": -0.25, "mean_absolute_difference_as_percent_of_the_mean_size": 3.5, "mean_absolute_difference_in_changes_between_members_as_percent_of_their_mean_size": null}}}]}